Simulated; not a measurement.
{"formula": "Pb2VO2(SeO3)2Cl", "space_group": "P2_1", "property": "the band gap in LAK, TASK, mTASK or HLE17, semilocal stand-ins for a hybrid", "method": {"name": "a meta-GGA made for gaps, starting from the crystal as relaxed in r²SCAN", "program": "VASP 6.6.1", "settings": {"functional": "LAK"}, "run_in": "LAK", "in_general": "Each meta-GGA is self-consistent on the ground state's structure and magnetic order, without spin–orbit coupling. Against measured gaps, our mean signed errors for s–p semiconductors and for insulators over 4.5 eV were: TASK +0.1 and −0.5 eV, mTASK +0.4 and +0.5, LAK −0.2 and −2.4, HLE17 −0.3 and −1.7, and r²SCAN −0.6 and −2.5. All were low for oxides with empty d shells, and TASK averaged −0.7 in oxides and fluorides. VASP gives the levels, and our own scripts find the band edges. Any check in GPAW calls Libxc through a wrapper of our own for LAK and HLE17, and makes some of its PAW files afresh."}, "values": {"band_gap_in_LAK_in_eV": 1.67, "excess_of_the_least_direct_gap_over_the_band_gap_in_LAK_in_eV": 0.08}, "structure": {"cell": {"a": 8.404, "b": 5.297, "c": 10.774, "beta": 112.11}, "sites": [["Pb", "2a", 0.1771, 0, 0.1862], ["Pb", "2a", 0.2982, 0.4585, 0.5028], ["V", "2a", 0.3517, 0.4724, 0.94], ["Se", "2a", 0.1265, 0.963, 0.8052], ["Se", "2a", 0.4897, 0.4534, 0.2737], ["Cl", "2a", 0.1212, 0.9408, 0.4424], ["O", "2a", 0.0864, 0.4136, 0.2555], ["O", "2a", 0.1352, 0.2333, 0.8939], ["O", "2a", 0.1843, 0.7366, 0.934], ["O", "2a", 0.3268, 0.3848, 0.127], ["O", "2a", 0.3341, 0.5108, 0.7862], ["O", "2a", 0.4188, 0.709, 0.334], ["O", "2a", 0.4409, 0.2278, 0.3698], ["O", "2a", 0.4734, 0.1547, 0.969]], "relaxed_in": "r²SCAN", "starting_structure": "a measured one from the Crystallography Open Database"}, "notes_on_the_results": {"notes": ["Band gap in LAK, by VASP, on the structure that r²SCAN gave: 1.67 eV, indirect, from a point near k = (0, 0.34, 0.5) to Γ. The least direct gap is 1.75 eV, at the zone-boundary point k = (0, 0, 0.5). Here k is in the reciprocal axes of the conventional cell.", "Band gap in r²SCAN itself, by our DFT code in the ground state: 1.60 eV, indirect, from a point near k = (0, 0.36, 0.5) to Γ."]}, "run_times": {"this_calculation": ["VASP, LAK ground state and band-edge search (28 atoms, 24 k-points): 27 min on 16 vCPUs (Intel Xeon)."]}}